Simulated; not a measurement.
{"material": "Gd₃Si₅ on 4H-SiC(0001)", "family": "contacts to silicon carbide", "design": {"semiconductor": "4H-SiC", "face": "(0001)", "contact": "Gd3Si5"}, "name": "Gd₃Si₅ on 4H-SiC(0001)", "semiconductor": "4H-SiC", "semiconductor_face": "(0001)", "contact": "Gd3Si5", "contact_structure": "AlB₂ type with ordered vacancies", "contact_space_group": "P-62m", "spin": "none, so any magnetic order is left out", "terminating_element": null, "segregated_element": null, "method": "Periodic cells of alternating semiconductor and contact, each with two interfaces and its own orientation of the contact, which takes the strain. The learned potential PET-MAD chose each cell's endings and arrangement. Our DFT code then relaxed all but the semiconductor's middle in r²SCAN (PAW, 480 eV). A barrier joins r²SCAN's Fermi level to the bulk's HSE06 band edges through the electrostatic potential in that middle, with spin–orbit coupling in the valence edge. It is the named face's, and the interface energy is the mean of that face's and the opposite one's. The interface energy is against the bulk semiconductor and the strained contact, whose strain energy is the learned potential's, at the chemical potentials given, which are in the middle of any range that is left free, and against the pure element for any added atoms. That with no reservoir has each cell at the potentials that favour it least, of those that the two crystals allow. A relaxation has settled once its forces are under 0.12 eV/Å and the next step promises under 0.03 eV, or once they are under 0.35 eV/Å and two steps have gained under 0.03 eV.", "check_against_measurements": {"summary": "This method failed its comparison with measurements on such contacts. Against 8 published barriers of cleanly laid or reacted contacts on bare 6H-SiC, it was 0.39 eV off (root mean square), and 0.18 eV too high on average. Seven more, on oxygen-covered 3C-SiC, were 0.71 eV too low. Over all 15, the difference between two contacts was 0.51 eV off, which is worse than the 0.41 eV of predicting none, and had the right sign in only 12 of 23 pairs that differ by 0.2 eV or more. Most compounds, and interface energies, are unchecked. The calculated gaps are 0.11 to 0.14 eV under the measured ones in Hara's thesis (Kyoto University). So these values are this method's, and aren't known to be a real contact's.", "properties": {}}, "known_limit": "Where our DFT code holds a lanthanide's 4f shell in the core, it uses pslibrary's PAW files with an added f projector. That projector was set by agreement with VASP, so a repeat in VASP isn't wholly independent.", "notes": ["on this polar face the barrier is rough, as the potential's slope in the semiconductor's middle is followed in a straight line to the face", "the 4f electrons of Gd are held in the core, as for a trivalent atom", "every interface is clean and at 0 K; the search lets the outer 3 to 4 Å of each crystal mix, which for a reactive metal can take up most or all of the contact, as that may be only 11 Å thick", "the search is short and can miss the lowest arrangement, and the barriers have no image lowering or band bending", "the k-mesh is shifted to leave out the zone's centre, so states at a band's very edge aren't sampled; a negative barrier means that the Fermi level lies in the band, and its size is rough", "VASP supplied the band edges' small steps from the k-mesh to the true extrema, and the spin–orbit shift", "the learned potential was given Y in place of Gd", "the search could add or remove outer atoms, so the element that meets the contact needn't be the one that usually ends this face"], "electron_barrier_eV": 1.01, "hole_barrier_eV": 2.13, "hse06_band_gap_eV": 3.14, "interface_energy_J_per_m2": 1.78, "interface_energy_with_no_reservoir_J_per_m2": 1.83, "values_are": "means over the cells", "cells_without_a_result": 0, "barrier_standard_error_eV": 0.19, "barrier_standard_error_is": "from the 0.27 eV by which such a contact's cells usually scatter", "chemical_potentials_against_the_elements_eV": {"Si": -0.36, "C": -0.36, "Gd": -1.37}, "cells": [{"contact_face": "(11-21)", "contact_strains_percent": [6.0, -0.6], "area_angstrom2": 65.5, "formula": "C72Gd15Si96", "electron_barrier_eV": 0.99, "hole_barrier_eV": 2.15, "interface_energy_J_per_m2": 1.7, "rough_electron_barrier_at_the_opposite_face_eV": 2.24, "k_mesh": [4, 4, 1], "largest_force_eV_per_angstrom": 0.027, "relaxation_settled": true, "thickest_mixed_layer_angstrom": 0.8, "contact_atoms": 38, "contact_atoms_over_3.6_angstrom_from_the_semiconductors": 21, "structure_from_the_learned_potential": {"lattice_angstrom": [[-1.538, 7.991, 0.0], [-7.689, -2.664, 0.0], [1.236, 4.072, 35.658]], "species": ["Gd", "Gd", "Gd", "Si", "Si", "Si", "Gd", "Gd", "Gd", "Si", "Si", "Si", "Si", "C", "C", "C", "C", "C", "C", "C", "C", "Si", "Si", "Si", "Si", "Si", "Si", "Si", "Si", "C", "C", "C", "C", "C", "C", "C", "C", "Si", "Si", "Si", "Si", "Si", "Si", "Si", "Si", "C", "C", "C", "C", "C", "C", "C", "C", "Si", "Si", "Si", "Si", "Si", "Si", "Si", "Si", "C", "C", "C", "C", "C", "C", "C", "C", "Si", "Si", "Si", "Si", "Si", "Si", "Si", "Si", "C", "C", "C", "C", "C", "C", "C", "C", "Si", "Si", "Si", "Si", "Si", "Si", "Si", "Si", "C", "C", "C", "C", "C", "C", "C", "C", "Si", "Si", "Si", "Si", "Si", "Si", "Si", "Si", "C", "C", "C", "C", "C", "C", "C", "C", "Si", "Si", "Si", "Si", "Si", "Si", "Si", "Si", "C", "C", "C", "C", "C", "C", "C", "C", "Si", "Si", "Si", "Si", "Si", "Si", "Si", "Si", "C", "C", "C", "C", "C", "C", "C", "C", "Si", "Si", "Si", "Si", "Si", "Si", "Si", "Si", "Si", "Si", "Gd", "Gd", "Si", "Si", "Gd", "Si", "Si", "Gd", "Gd", "Gd", "Si", "Si", "Si", "Si", "Si", "Si", "Gd", "Gd", "Gd", "Si", "Si", "Si", "Si", "Si"], "cartesian_positions_angstrom": [[-2.025, 7.756, -15.226], [-6.199, 0.62, -15.12], [-3.992, 4.23, -14.947], [-6.601, 5.539, -14.831], [-1.014, 4.96, -14.737], [-6.419, -1.627, -13.184], [-1.334, 2.615, -12.731], [-6.986, 3.478, -12.515], [-3.436, -1.074, -12.446], [-4.366, 2.152, -12.432], [-2.532, 5.37, -12.384], [-1.907, 7.73, -12.17], [-6.065, 0.416, -12.144], [-6.164, 5.333, -10.498], [-4.619, 2.625, -10.495], [-3.061, 5.351, -10.457], [-7.678, 2.691, -10.349], [-1.547, 2.669, -10.364], [-0.046, -0.001, -10.326], [-3.098, -0.037, -10.326], [-6.168, 0.03, -10.311], [-4.627, 4.439, -9.904], [-3.059, 1.742, -9.818], [-1.508, 4.439, -9.809], [-7.682, 4.459, -9.768], [-7.736, -0.867, -9.761], [-4.627, -0.914, -9.746], [-6.173, 1.819, -9.735], [-3.125, 7.099, -9.72], [-4.607, 4.429, -7.949], [-3.086, 1.774, -7.888], [-1.54, 4.446, -7.884], [-7.687, 4.453, -7.864], [-7.692, -0.89, -7.863], [-4.626, -0.905, -7.851], [-6.142, 1.782, -7.854], [-3.077, 7.089, -7.842], [-3.075, 3.55, -7.276], [-6.141, 3.563, -7.259], [-4.618, 6.193, -7.254], [-7.695, 0.893, -7.247], [-1.549, 0.889, -7.246], [-4.607, 0.883, -7.244], [-1.53, 6.209, -7.242], [-6.161, -1.776, -7.228], [-1.541, 0.888, -5.346], [-3.078, 3.552, -5.361], [-6.156, -1.775, -5.335], [-7.69, 0.889, -5.347], [-1.533, 6.215, -5.343], [-4.615, 6.206, -5.351], [-4.612, 0.884, -5.344], [-6.146, 3.556, -5.354], [-7.693, -0.887, -4.726], [-1.541, 4.438, -4.731], [-4.613, -0.891, -4.727], [-6.15, 1.777, -4.732], [-7.687, 4.439, -4.726], [-3.076, 7.1, -4.732], [-3.078, 1.778, -4.731], [-4.61, 4.436, -4.728], [-7.69, -0.888, -2.836], [-1.538, 4.44, -2.836], [-4.614, -0.888, -2.836], [-6.152, 1.776, -2.836], [-7.69, 4.44, -2.836], [-3.076, 7.103, -2.836], [-3.076, 1.776, -2.836], [-4.614, 4.44, -2.836], [-6.152, 0.0, -2.205], [-7.69, 2.664, -2.205], [-3.076, 0.0, -2.205], [-4.614, 2.664, -2.205], [-6.152, 5.327, -2.205], [0.0, 0.0, -2.205], [-1.538, 2.664, -2.205], [-3.076, 5.327, -2.205], [-6.152, 0.0, -0.312], [-7.69, 2.664, -0.312], [-3.076, 0.0, -0.312], [-4.614, 2.664, -0.312], [-6.152, 5.327, -0.312], [0.0, 0.0, -0.312], [-1.538, 2.664, -0.312], [-3.076, 5.327, -0.312], [-7.69, -0.888, 0.312], [-1.538, 4.44, 0.312], [-4.614, -0.888, 0.312], [-6.152, 1.776, 0.312], [-7.69, 4.44, 0.312], [-3.076, 7.103, 0.312], [-3.076, 1.776, 0.312], [-4.614, 4.44, 0.312], [-7.69, -0.888, 2.199], [-1.538, 4.44, 2.199], [-4.614, -0.888, 2.199], [-6.152, 1.776, 2.199], [-7.69, 4.44, 2.199], [-3.076, 7.103, 2.199], [-3.076, 1.776, 2.199], [-4.614, 4.44, 2.199], [-1.538, 0.888, 2.83], [-3.076, 3.552, 2.83], [-6.152, -1.776, 2.83], [-7.69, 0.888, 2.83], [-1.538, 6.215, 2.83], [-4.614, 6.215, 2.83], [-4.614, 0.888, 2.83], [-6.152, 3.552, 2.83], [-1.53, 0.892, 4.736], [-3.078, 3.554, 4.716], [-6.155, -1.772, 4.734], [-7.687, 0.881, 4.737], [-1.538, 6.212, 4.727], [-4.613, 6.222, 4.733], [-4.61, 0.892, 4.728], [-6.157, 3.55, 4.734], [-7.684, -0.89, 5.376], [-1.541, 4.431, 5.336], [-4.62, -0.882, 5.346], [-6.148, 1.77, 5.351], [-7.698, 4.444, 5.347], [-3.067, 7.106, 5.348], [-3.07, 1.786, 5.338], [-4.616, 4.441, 5.336], [-4.617, 4.442, 7.222], [-3.065, 1.795, 7.222], [-1.546, 4.422, 7.222], [-4.623, -0.876, 7.245], [-3.063, 7.108, 7.249], [-7.704, 4.445, 7.248], [-6.147, 1.77, 7.254], [-7.677, -0.892, 7.313], [-3.074, 0.023, 7.814], [-7.708, 2.655, 7.817], [-3.076, 5.319, 7.842], [-6.152, 5.329, 7.842], [-4.6, 2.671, 7.856], [-1.536, 2.662, 7.905], [-6.142, 0.009, 7.927], [-1.539, 7.985, 7.932], [-3.072, 0.039, 9.665], [-7.729, 2.65, 9.679], [-6.158, 5.329, 9.729], [-3.079, 5.306, 9.731], [-4.587, 2.674, 9.753], [-1.521, 2.651, 9.833], [-6.122, 0.025, 9.931], [-1.546, 7.965, 9.949], [-3.187, 7.055, 10.343], [-6.168, 1.894, 10.337], [-4.629, 4.45, 10.391], [-4.516, -0.907, 10.366], [-7.625, 4.374, 10.382], [-1.545, 4.439, 10.399], [-3.064, 1.755, 10.456], [-7.684, -0.868, 10.582], [-4.717, 6.881, 12.421], [-6.772, 3.304, 12.449], [-5.953, 0.375, 12.829], [-1.788, 7.705, 12.843], [-2.921, 1.27, 12.9], [-0.957, 4.442, 12.877], [-3.919, 4.019, 13.108], [-2.037, 5.453, 14.93], [-6.187, -1.701, 14.863], [-1.167, 2.555, 15.3], [-3.222, -1.005, 15.345], [-6.814, 3.445, 15.419], [-5.796, 0.532, 15.748], [-3.821, 4.094, 15.893], [-1.816, 7.666, 15.854], [-7.157, 1.22, 17.539], [-4.932, 5.237, 17.691], [-1.808, 0.071, 17.715], [-1.974, 5.422, 17.957], [-6.162, -1.679, 17.906], [-4.101, 1.896, 17.88], [-1.123, 2.352, 18.342], [-6.556, 3.467, 18.31], [-4.024, -0.507, 19.691], [-2.268, 3.336, 20.178], [-7.985, 4.14, 20.051]]}, "structure_relaxed_in_r2scan": {"lattice_angstrom": [[-1.538, 7.991, 0.0], [-7.689, -2.664, 0.0], [1.126, 4.117, 35.746]], "species": ["Gd", "Gd", "Gd", "Si", "Si", "Si", "Gd", "Gd", "Gd", "Si", "Si", "Si", "Si", "C", "C", "C", "C", "C", "C", "C", "C", "Si", "Si", "Si", "Si", "Si", "Si", "Si", "Si", "C", "C", "C", "C", "C", "C", "C", "C", "Si", "Si", "Si", "Si", "Si", "Si", "Si", "Si", "C", "C", "C", "C", "C", "C", "C", "C", "Si", "Si", "Si", "Si", "Si", "Si", "Si", "Si", "C", "C", "C", "C", "C", "C", "C", "C", "Si", "Si", "Si", "Si", "Si", "Si", "Si", "Si", "C", "C", "C", "C", "C", "C", "C", "C", "Si", "Si", "Si", "Si", "Si", "Si", "Si", "Si", "C", "C", "C", "C", "C", "C", "C", "C", "Si", "Si", "Si", "Si", "Si", "Si", "Si", "Si", "C", "C", "C", "C", "C", "C", "C", "C", "Si", "Si", "Si", "Si", "Si", "Si", "Si", "Si", "C", "C", "C", "C", "C", "C", "C", "C", "Si", "Si", "Si", "Si", "Si", "Si", "Si", "Si", "C", "C", "C", "C", "C", "C", "C", "C", "Si", "Si", "Si", "Si", "Si", "Si", "Si", "Si", "Si", "Si", "Gd", "Gd", "Si", "Si", "Gd", "Si", "Si", "Gd", "Gd", "Gd", "Si", "Si", "Si", "Si", "Si", "Si", "Gd", "Gd", "Gd", "Si", "Si", "Si", "Si", "Si"], "cartesian_positions_angstrom": [[-1.939, 7.707, -15.26], [-6.126, 0.596, -15.145], [-3.954, 4.261, -14.983], [-6.56, 5.586, -14.821], [-1.015, 4.899, -14.741], [-6.457, -1.583, -13.232], [-1.393, 2.58, -12.732], [-7.02, 3.522, -12.499], [-3.463, -1.14, -12.405], [-4.385, 2.163, -12.429], [-2.512, 5.381, -12.403], [-1.955, 7.757, -12.176], [-6.071, 0.435, -12.142], [-6.167, 5.339, -10.491], [-4.625, 2.626, -10.492], [-3.06, 5.361, -10.473], [-7.677, 2.684, -10.325], [-1.547, 2.674, -10.354], [-0.032, -0.004, -10.337], [-3.09, -0.024, -10.309], [-6.166, 0.032, -10.314], [-4.625, 4.443, -9.908], [-3.062, 1.754, -9.806], [-1.516, 4.442, -9.802], [-7.679, 4.459, -9.753], [-7.734, -0.865, -9.761], [-4.624, -0.903, -9.731], [-6.171, 1.815, -9.724], [-3.113, 7.104, -9.717], [-4.607, 4.433, -7.949], [-3.087, 1.778, -7.883], [-1.545, 4.45, -7.881], [-7.687, 4.455, -7.859], [-7.689, -0.89, -7.864], [-4.626, -0.9, -7.846], [-6.141, 1.782, -7.847], [-3.073, 7.094, -7.842], [-3.078, 3.553, -7.272], [-6.14, 3.564, -7.258], [-4.615, 6.197, -7.257], [-7.698, 0.894, -7.25], [-1.548, 0.893, -7.247], [-4.607, 0.889, -7.24], [-1.532, 6.211, -7.24], [-6.161, -1.773, -7.226], [-1.542, 0.89, -5.346], [-3.08, 3.554, -5.358], [-6.156, -1.774, -5.334], [-7.691, 0.89, -5.348], [-1.533, 6.216, -5.342], [-4.615, 6.208, -5.353], [-4.613, 0.884, -5.342], [-6.147, 3.557, -5.353], [-7.693, -0.886, -4.727], [-1.541, 4.44, -4.732], [-4.614, -0.89, -4.728], [-6.151, 1.777, -4.733], [-7.688, 4.44, -4.727], [-3.076, 7.102, -4.733], [-3.078, 1.779, -4.731], [-4.611, 4.438, -4.729], [-7.69, -0.888, -2.836], [-1.538, 4.44, -2.836], [-4.614, -0.888, -2.836], [-6.152, 1.776, -2.836], [-7.69, 4.44, -2.836], [-3.076, 7.103, -2.836], [-3.076, 1.776, -2.836], [-4.614, 4.44, -2.836], [-6.152, 0.0, -2.205], [-7.69, 2.664, -2.205], [-3.076, 0.0, -2.205], [-4.614, 2.664, -2.205], [-6.152, 5.327, -2.205], [0.0, 0.0, -2.205], [-1.538, 2.664, -2.205], [-3.076, 5.327, -2.205], [-6.152, 0.0, -0.312], [-7.69, 2.664, -0.312], [-3.076, 0.0, -0.312], [-4.614, 2.664, -0.312], [-6.152, 5.327, -0.312], [0.0, 0.0, -0.312], [-1.538, 2.664, -0.312], [-3.076, 5.327, -0.312], [-7.69, -0.888, 0.312], [-1.538, 4.44, 0.312], [-4.614, -0.888, 0.312], [-6.152, 1.776, 0.312], [-7.69, 4.44, 0.312], [-3.076, 7.103, 0.312], [-3.076, 1.776, 0.312], [-4.614, 4.44, 0.312], [-7.69, -0.888, 2.199], [-1.538, 4.44, 2.199], [-4.614, -0.888, 2.199], [-6.152, 1.776, 2.199], [-7.69, 4.44, 2.199], [-3.076, 7.103, 2.199], [-3.076, 1.776, 2.199], [-4.614, 4.44, 2.199], [-1.538, 0.888, 2.83], [-3.076, 3.552, 2.83], [-6.152, -1.776, 2.83], [-7.69, 0.888, 2.83], [-1.538, 6.215, 2.83], [-4.614, 6.215, 2.83], [-4.614, 0.888, 2.83], [-6.152, 3.552, 2.83], [-1.531, 0.89, 4.737], [-3.08, 3.553, 4.716], [-6.156, -1.775, 4.733], [-7.688, 0.879, 4.737], [-1.54, 6.209, 4.726], [-4.616, 6.22, 4.733], [-4.611, 0.891, 4.727], [-6.159, 3.55, 4.733], [-7.685, -0.892, 5.377], [-1.543, 4.428, 5.337], [-4.622, -0.882, 5.344], [-6.15, 1.77, 5.349], [-7.702, 4.442, 5.346], [-3.07, 7.103, 5.348], [-3.07, 1.784, 5.339], [-4.617, 4.439, 5.338], [-4.619, 4.438, 7.224], [-3.063, 1.789, 7.223], [-1.546, 4.421, 7.221], [-4.625, -0.879, 7.238], [-3.069, 7.101, 7.246], [-7.707, 4.442, 7.244], [-6.15, 1.77, 7.248], [-7.68, -0.895, 7.314], [-3.078, 0.015, 7.818], [-7.71, 2.655, 7.821], [-3.076, 5.312, 7.847], [-6.159, 5.329, 7.838], [-4.601, 2.662, 7.854], [-1.535, 2.662, 7.912], [-6.142, 0.011, 7.926], [-1.546, 7.978, 7.931], [-3.08, 0.025, 9.668], [-7.73, 2.651, 9.683], [-6.168, 5.33, 9.712], [-3.082, 5.298, 9.739], [-4.588, 2.66, 9.746], [-1.522, 2.659, 9.839], [-6.125, 0.028, 9.917], [-1.556, 7.957, 9.942], [-3.198, 7.044, 10.364], [-6.168, 1.895, 10.352], [-4.651, 4.441, 10.38], [-4.532, -0.918, 10.379], [-7.629, 4.381, 10.386], [-1.542, 4.446, 10.418], [-3.058, 1.743, 10.452], [-7.68, -0.875, 10.601], [-4.697, 6.854, 12.436], [-6.702, 3.35, 12.457], [-5.936, 0.362, 12.835], [-1.736, 7.705, 12.841], [-2.897, 1.224, 12.89], [-0.885, 4.522, 12.919], [-3.836, 4.001, 13.053], [-2.027, 5.459, 14.912], [-6.138, -1.699, 14.866], [-1.119, 2.548, 15.345], [-3.176, -1.003, 15.369], [-6.803, 3.416, 15.411], [-5.734, 0.531, 15.768], [-3.812, 4.072, 15.847], [-1.77, 7.663, 15.82], [-7.088, 1.22, 17.55], [-4.971, 5.076, 17.66], [-1.636, 0.194, 17.662], [-1.95, 5.411, 17.949], [-6.177, -1.684, 17.896], [-4.078, 1.903, 17.929], [-1.11, 2.44, 18.391], [-6.593, 3.424, 18.375], [-4.232, -0.432, 19.934], [-2.286, 3.347, 20.235], [-7.995, 4.148, 20.109]]}}, {"contact_face": "(10-10)", "contact_strains_percent": [5.2, -2.7], "area_angstrom2": 57.4, "formula": "C63Gd17Si90", "electron_barrier_eV": 1.03, "hole_barrier_eV": 2.11, "interface_energy_J_per_m2": 1.86, "rough_electron_barrier_at_the_opposite_face_eV": 2.12, "k_mesh": [4, 4, 1], "largest_force_eV_per_angstrom": 0.094, "relaxation_settled": true, "thickest_mixed_layer_angstrom": 0.0, "contact_atoms": 43, "contact_atoms_over_3.6_angstrom_from_the_semiconductors": 31, "structure_from_the_learned_potential": {"lattice_angstrom": [[-1.538, 7.991, 0.0], [-6.152, -5.327, 0.0], [0.165, -2.426, 39.016]], "species": ["Si", "Si", "Gd", "Gd", "Si", "Si", "Si", "Gd", "Gd", "Si", "Si", "Gd", "C", "C", "C", "C", "C", "C", "C", "Si", "Si", "Si", "Si", "Si", "Si", "Si", "C", "C", "C", "C", "C", "C", "C", "Si", "Si", "Si", "Si", "Si", "Si", "Si", "C", "C", "C", "C", "C", "C", "C", "Si", "Si", "Si", "Si", "Si", "Si", "Si", "C", "C", "C", "C", "C", "C", "C", "Si", "Si", "Si", "Si", "Si", "Si", "Si", "C", "C", "C", "C", "C", "C", "C", "Si", "Si", "Si", "Si", "Si", "Si", "Si", "C", "C", "C", "C", "C", "C", "C", "Si", "Si", "Si", "Si", "Si", "Si", "Si", "C", "C", "C", "C", "C", "C", "C", "Si", "Si", "Si", "Si", "Si", "Si", "Si", "C", "C", "C", "C", "C", "C", "C", "Si", "Si", "Si", "Si", "Si", "Si", "Si", "C", "C", "C", "C", "C", "C", "C", "Si", "Si", "Si", "Si", "Si", "Si", "Si", "Si", "Si", "Si", "Gd", "Gd", "Si", "Gd", "Gd", "Si", "Si", "Si", "Si", "Gd", "Gd", "Si", "Si", "Si", "Si", "Si", "Si", "Gd", "Gd", "Gd", "Gd", "Si", "Si", "Si", "Si", "Gd", "Gd", "Si", "Si"], "cartesian_positions_angstrom": [[-1.293, -0.174, -16.417], [-4.309, -2.844, -16.358], [-0.497, 2.195, -14.721], [-3.73, -0.608, -14.573], [-6.815, -0.038, -14.398], [-3.508, 2.341, -14.298], [-2.256, 7.088, -14.228], [-3.004, 4.587, -12.566], [-5.951, 2.287, -12.556], [-5.896, -0.634, -12.325], [-4.669, -2.653, -12.345], [-1.719, 0.881, -12.006], [-6.133, -0.023, -10.473], [-6.155, -5.324, -10.443], [-4.648, 2.675, -10.439], [-4.603, -2.646, -10.402], [-1.586, 2.654, -10.394], [-3.068, 5.31, -10.344], [-3.031, 0.02, -10.316], [-4.547, -0.868, -9.796], [-1.549, 4.405, -9.786], [-4.609, 4.428, -9.792], [-6.175, 1.789, -9.776], [-6.152, -3.536, -9.794], [-1.519, -0.935, -9.756], [-3.138, 1.806, -9.738], [-4.617, -0.889, -7.886], [-6.156, 1.759, -7.883], [-4.622, 4.437, -7.88], [-1.526, 4.437, -7.875], [-6.154, -3.554, -7.889], [-1.528, -0.89, -7.854], [-3.09, 1.785, -7.845], [-3.076, -1.778, -7.251], [-6.154, 3.548, -7.257], [-6.147, -1.78, -7.252], [-1.54, 0.889, -7.251], [-3.078, 3.56, -7.244], [-4.615, 0.88, -7.242], [-1.54, 6.205, -7.239], [-1.537, 0.89, -5.35], [-3.076, 3.556, -5.346], [-6.15, -1.779, -5.351], [-1.535, 6.213, -5.344], [-3.078, -1.775, -5.351], [-4.616, 0.885, -5.346], [-6.152, 3.547, -5.355], [-6.151, -3.554, -4.73], [-1.536, 4.438, -4.726], [-4.614, -0.891, -4.727], [-6.152, 1.774, -4.726], [-1.538, -0.888, -4.73], [-3.076, 1.777, -4.73], [-4.615, 4.44, -4.73], [-6.152, -3.552, -2.836], [-1.538, 4.44, -2.836], [-4.614, -0.888, -2.836], [-6.152, 1.776, -2.836], [-1.538, -0.888, -2.836], [-3.076, 1.776, -2.836], [-4.614, 4.44, -2.836], [-4.614, -2.664, -2.205], [-6.152, 0.0, -2.205], [-3.076, 0.0, -2.205], [-4.614, 2.664, -2.205], [0.0, 0.0, -2.205], [-1.538, 2.664, -2.205], [-3.076, 5.327, -2.205], [-4.614, -2.664, -0.312], [-6.152, 0.0, -0.312], [-3.076, 0.0, -0.312], [-4.614, 2.664, -0.312], [0.0, 0.0, -0.312], [-1.538, 2.664, -0.312], [-3.076, 5.327, -0.312], [-6.152, -3.552, 0.312], [-1.538, 4.44, 0.312], [-4.614, -0.888, 0.312], [-6.152, 1.776, 0.312], [-1.538, -0.888, 0.312], [-3.076, 1.776, 0.312], [-4.614, 4.44, 0.312], [-6.152, -3.552, 2.199], [-1.538, 4.44, 2.199], [-4.614, -0.888, 2.199], [-6.152, 1.776, 2.199], [-1.538, -0.888, 2.199], [-3.076, 1.776, 2.199], [-4.614, 4.44, 2.199], [-1.538, 0.888, 2.83], [-3.076, 3.552, 2.83], [-6.152, -1.776, 2.83], [-1.538, 6.215, 2.83], [-3.076, -1.776, 2.83], [-4.614, 0.888, 2.83], [-6.152, 3.552, 2.83], [-1.534, 0.892, 4.728], [-3.076, 3.56, 4.728], [-6.154, -1.783, 4.731], [-1.531, 6.212, 4.727], [-3.076, -1.771, 4.73], [-4.618, 0.891, 4.734], [-6.155, 3.552, 4.737], [-6.151, -3.555, 5.366], [-1.533, 4.437, 5.35], [-4.622, -0.891, 5.341], [-6.157, 1.777, 5.36], [-1.525, -0.886, 5.333], [-3.074, 1.785, 5.332], [-4.619, 4.445, 5.346], [-3.072, 1.785, 7.215], [-1.514, -0.885, 7.22], [-4.626, -0.891, 7.233], [-4.625, 4.444, 7.24], [-1.528, 4.434, 7.252], [-6.163, 1.777, 7.276], [-6.151, -3.552, 7.289], [-3.067, -0.006, 7.78], [-3.075, 5.33, 7.832], [-4.608, 2.663, 7.852], [-6.148, -0.001, 7.892], [-1.548, 2.663, 7.884], [-4.611, -2.652, 7.895], [-0.008, 0.005, 7.919], [-3.052, -0.024, 9.608], [-3.082, 5.33, 9.699], [-4.597, 2.653, 9.745], [-1.57, 2.672, 9.822], [-6.148, 0.015, 9.846], [-4.609, -2.634, 9.844], [-0.015, 0.027, 9.93], [-3.099, 1.683, 10.355], [-4.572, 4.415, 10.392], [-1.627, -0.937, 10.405], [-4.548, -0.811, 10.406], [-1.588, 4.474, 10.391], [-6.118, 1.803, 10.422], [-6.172, -3.465, 10.476], [-3.528, 0.43, 12.415], [-5.21, 2.168, 12.695], [-1.863, 4.55, 12.72], [-0.461, -0.227, 12.949], [-3.494, -2.728, 13.068], [-6.483, -2.597, 12.824], [-2.804, 2.419, 14.663], [-5.815, -0.227, 14.709], [-2.694, 5.528, 14.743], [-5.899, 2.914, 14.773], [-3.442, 0.098, 16.475], [-5.943, -3.273, 15.045], [-4.951, 5.026, 16.693], [-1.964, 7.637, 16.715], [-1.717, 4.318, 16.644], [-5.024, 1.905, 16.712], [-2.7, -0.764, 18.588], [-6.016, -3.137, 18.036], [-2.669, 5.415, 18.586], [-5.948, 2.986, 18.615], [-5.757, -0.27, 18.635], [-2.75, 2.33, 18.631], [-3.448, -2.992, 20.583], [-0.389, -0.337, 20.596], [-3.483, 0.131, 20.608], [-6.47, -2.624, 20.42], [-5.029, 1.932, 20.556], [-1.875, 4.492, 20.603], [-5.75, -0.35, 22.55], [-2.662, 2.29, 22.548], [-2.69, -0.81, 22.593], [-5.749, -3.408, 22.53]]}, "structure_relaxed_in_r2scan": {"lattice_angstrom": [[-1.538, 7.991, 0.0], [-6.152, -5.327, 0.0], [0.271, -2.545, 39.108]], "species": ["Si", "Si", "Gd", "Gd", "Si", "Si", "Si", "Gd", "Gd", "Si", "Si", "Gd", "C", "C", "C", "C", "C", "C", "C", "Si", "Si", "Si", "Si", "Si", "Si", "Si", "C", "C", "C", "C", "C", "C", "C", "Si", "Si", "Si", "Si", "Si", "Si", "Si", "C", "C", "C", "C", "C", "C", "C", "Si", "Si", "Si", "Si", "Si", "Si", "Si", "C", "C", "C", "C", "C", "C", "C", "Si", "Si", "Si", "Si", "Si", "Si", "Si", "C", "C", "C", "C", "C", "C", "C", "Si", "Si", "Si", "Si", "Si", "Si", "Si", "C", "C", "C", "C", "C", "C", "C", "Si", "Si", "Si", "Si", "Si", "Si", "Si", "C", "C", "C", "C", "C", "C", "C", "Si", "Si", "Si", "Si", "Si", "Si", "Si", "C", "C", "C", "C", "C", "C", "C", "Si", "Si", "Si", "Si", "Si", "Si", "Si", "C", "C", "C", "C", "C", "C", "C", "Si", "Si", "Si", "Si", "Si", "Si", "Si", "Si", "Si", "Si", "Gd", "Gd", "Si", "Gd", "Gd", "Si", "Si", "Si", "Si", "Gd", "Gd", "Si", "Si", "Si", "Si", "Si", "Si", "Gd", "Gd", "Gd", "Gd", "Si", "Si", "Si", "Si", "Gd", "Gd", "Si", "Si"], "cartesian_positions_angstrom": [[-1.345, -0.141, -16.427], [-4.343, -2.794, -16.381], [-0.5, 2.203, -14.675], [-3.749, -0.565, -14.592], [-6.816, -0.115, -14.376], [-3.557, 2.364, -14.387], [-2.226, 7.043, -14.304], [-3.03, 4.601, -12.571], [-5.98, 2.266, -12.53], [-5.859, -0.662, -12.321], [-4.615, -2.658, -12.336], [-1.749, 0.88, -12.003], [-6.13, -0.026, -10.492], [-6.15, -5.331, -10.452], [-4.631, 2.68, -10.43], [-4.598, -2.651, -10.394], [-1.581, 2.657, -10.402], [-3.068, 5.313, -10.33], [-3.038, 0.019, -10.311], [-4.55, -0.872, -9.788], [-1.55, 4.411, -9.788], [-4.601, 4.429, -9.774], [-6.162, 1.792, -9.771], [-6.148, -3.539, -9.793], [-1.516, -0.935, -9.75], [-3.134, 1.81, -9.728], [-4.616, -0.886, -7.884], [-6.151, 1.76, -7.885], [-4.62, 4.439, -7.868], [-1.52, 4.438, -7.878], [-6.151, -3.552, -7.887], [-1.524, -0.888, -7.852], [-3.084, 1.787, -7.842], [-3.073, -1.775, -7.251], [-6.152, 3.551, -7.256], [-6.147, -1.778, -7.252], [-1.538, 0.889, -7.249], [-3.073, 3.562, -7.242], [-4.611, 0.883, -7.241], [-1.537, 6.206, -7.242], [-1.536, 0.89, -5.348], [-3.073, 3.557, -5.344], [-6.148, -1.779, -5.349], [-1.534, 6.213, -5.344], [-3.077, -1.774, -5.349], [-4.616, 0.886, -5.345], [-6.154, 3.546, -5.353], [-6.151, -3.553, -4.73], [-1.534, 4.438, -4.727], [-4.614, -0.89, -4.728], [-6.152, 1.774, -4.727], [-1.537, -0.887, -4.731], [-3.074, 1.777, -4.731], [-4.614, 4.44, -4.732], [-6.152, -3.552, -2.836], [-1.538, 4.44, -2.836], [-4.614, -0.888, -2.836], [-6.152, 1.776, -2.836], [-1.538, -0.888, -2.836], [-3.076, 1.776, -2.836], [-4.614, 4.44, -2.836], [-4.614, -2.664, -2.205], [-6.152, 0.0, -2.205], [-3.076, 0.0, -2.205], [-4.614, 2.664, -2.205], [0.0, 0.0, -2.205], [-1.538, 2.664, -2.205], [-3.076, 5.327, -2.205], [-4.614, -2.664, -0.312], [-6.152, 0.0, -0.312], [-3.076, 0.0, -0.312], [-4.614, 2.664, -0.312], [0.0, 0.0, -0.312], [-1.538, 2.664, -0.312], [-3.076, 5.327, -0.312], [-6.152, -3.552, 0.312], [-1.538, 4.44, 0.312], [-4.614, -0.888, 0.312], [-6.152, 1.776, 0.312], [-1.538, -0.888, 0.312], [-3.076, 1.776, 0.312], [-4.614, 4.44, 0.312], [-6.152, -3.552, 2.199], [-1.538, 4.44, 2.199], [-4.614, -0.888, 2.199], [-6.152, 1.776, 2.199], [-1.538, -0.888, 2.199], [-3.076, 1.776, 2.199], [-4.614, 4.44, 2.199], [-1.538, 0.888, 2.83], [-3.076, 3.552, 2.83], [-6.152, -1.776, 2.83], [-1.538, 6.215, 2.83], [-3.076, -1.776, 2.83], [-4.614, 0.888, 2.83], [-6.152, 3.552, 2.83], [-1.535, 0.892, 4.725], [-3.078, 3.561, 4.726], [-6.153, -1.781, 4.726], [-1.531, 6.212, 4.723], [-3.075, -1.769, 4.729], [-4.617, 0.892, 4.733], [-6.157, 3.552, 4.734], [-6.152, -3.552, 5.361], [-1.532, 4.438, 5.346], [-4.623, -0.889, 5.341], [-6.158, 1.777, 5.357], [-1.524, -0.885, 5.331], [-3.074, 1.786, 5.333], [-4.622, 4.446, 5.345], [-3.074, 1.786, 7.213], [-1.514, -0.885, 7.211], [-4.626, -0.887, 7.23], [-4.626, 4.446, 7.236], [-1.528, 4.438, 7.243], [-6.163, 1.782, 7.269], [-6.153, -3.546, 7.281], [-3.065, -0.008, 7.779], [-3.077, 5.329, 7.83], [-4.609, 2.665, 7.856], [-6.15, 0.006, 7.89], [-1.551, 2.667, 7.879], [-4.611, -2.648, 7.897], [-0.008, 0.011, 7.91], [-3.055, -0.026, 9.602], [-3.085, 5.321, 9.684], [-4.601, 2.645, 9.74], [-1.579, 2.672, 9.811], [-6.16, 0.016, 9.838], [-4.61, -2.629, 9.84], [-0.022, 0.034, 9.909], [-3.101, 1.675, 10.353], [-4.572, 4.407, 10.428], [-1.631, -0.948, 10.406], [-4.553, -0.802, 10.402], [-1.598, 4.474, 10.384], [-6.128, 1.809, 10.42], [-6.176, -3.463, 10.461], [-3.554, 0.428, 12.418], [-5.296, 2.075, 12.705], [-1.928, 4.53, 12.732], [-0.516, -0.223, 12.979], [-3.492, -2.732, 13.059], [-6.495, -2.575, 12.821], [-2.824, 2.439, 14.681], [-5.866, -0.19, 14.743], [-2.716, 5.564, 14.776], [-5.885, 2.935, 14.757], [-3.475, 0.123, 16.52], [-5.948, -3.281, 14.994], [-4.98, 5.047, 16.741], [-1.965, 7.665, 16.759], [-1.83, 4.449, 16.699], [-5.043, 1.936, 16.701], [-2.727, -0.715, 18.612], [-5.93, -3.239, 18.359], [-2.709, 5.462, 18.658], [-5.899, 2.91, 18.659], [-5.773, -0.256, 18.669], [-2.765, 2.346, 18.68], [-3.443, -3.016, 20.614], [-0.362, -0.353, 20.656], [-3.456, 0.09, 20.67], [-6.485, -2.63, 20.614], [-4.984, 1.892, 20.595], [-1.877, 4.479, 20.629], [-5.69, -0.429, 22.597], [-2.579, 2.206, 22.603], [-2.592, -0.875, 22.631], [-5.661, -3.474, 22.657]]}}], "notes_on_the_results": {"notes": ["the search could add or remove atoms at the chemical potentials given, as if from a reservoir, and the interface energy includes what that gained; had the two crystals been their only source, with pure elements left over, the same cells would give 1.83 J/m², or less if those elements reacted in turn"]}, "run_times": ["structure search with the learned potential PET-MAD, 2 runs (170 to 183 atoms): 570 to 904 s each on 16 vCPUs (AMD EPYC, Intel Xeon).", "r²SCAN relaxation in our DFT code, 2 runs (170 to 183 atoms): 176 to 295 s each on 16 vCPUs (AMD EPYC, Intel Xeon).", "r²SCAN single point in our DFT code, 2 runs (170 to 183 atoms): 368 to 401 s each on 16 vCPUs (AMD EPYC, Intel Xeon)."]}